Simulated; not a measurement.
{"formula": "Ca2AuAs", "space_group": "Amm2", "property": "relaxed structure and formation energy", "method": {"name": "r²SCAN+rVV10", "program": "dft"}, "notes": ["A learned potential took the relaxation's first steps, and DFT finished it. No distortion of lower symmetry was looked for, except any that an order of spins or orbitals brings, so the crystal may be unstable against one.", "The values with spin–orbit coupling rest on a further run, with no atom moved. All the others leave it out.", "The hull is built from a list of measured and predicted phases of these elements, in the same method. Most of those were relaxed by a learned potential and then loosely by DFT, which in a few left the potential's cell as it was.", "In our tests the cohesive energies of 22 transition metals missed by 0.4 eV per atom on average, and a compound carries its elements' errors in proportion.", "A label such as Ca1 counts that element's sites, in the structure's order.", "The formation energy is relative to fcc Ca, fcc Au and grey As."], "caution": "Some of these results are doubtful; see the notes after them.", "structure": {"cell": {"a": 4.369, "b": 4.051, "c": 11.002}, "sites": [["Ca", "2a", 0, 0, 0], ["Ca", "2b", 0.5, 0, 0.2766], ["Au", "2a", 0, 0, 0.7229], ["As", "2b", 0.5, 0, 0.5537]], "relaxed_in": "r²SCAN+rVV10", "before_relaxation": {"source": "a calculated one from the Alexandria database", "space_group": "Amm2", "cell": {"a": 4.443, "b": 4.081, "c": 11.109}, "sites": [["Ca", "2a", 0, 0, 0], ["Ca", "2b", 0.5, 0, 0.276], ["Au", "2a", 0, 0, 0.7232], ["As", "2b", 0.5, 0, 0.5521]]}}, "values": {"formation_energy_eV_per_atom": -1.076, "energy_above_hull_meV_per_atom": 65, "cohesive_energy_eV_per_atom": 3.9, "band_gap_eV": 0.0, "states_at_fermi_level_per_eV_per_atom": 0.19, "unenhanced_sommerfeld_coefficient_mJ_per_K2_per_mol_of_atoms": 0.44, "density_g_per_cm3": 6.0, "volume_Å3_per_atom": 24.34, "magnetic_order": "none", "formation_energy_with_spin_orbit_eV_per_atom": -1.076, "band_gap_with_spin_orbit_eV": 0.0, "states_at_fermi_level_with_spin_orbit_per_eV_per_atom": 0.18, "dimensions_of_bonding": 3, "is_polar": true, "nearest_neighbours_Å": {"Au–As": 2.87, "Ca–As": 3.04, "Ca–Au": 3.04}, "neighbours": {"Ca1": "4 As at 3.04 Å and 3 Au (1 at 3.05 and 2 at 3.18 Å) [CaAs₄, all to one side, with angles of 84, 92 and 158°]", "Ca2": "4 Au at 3.04 Å and 3 As (1 at 3.05 and 2 at 3.18 Å)", "Au": "2 As at 2.87 Å and 7 Ca (4 at 3.04, 1 at 3.05 and 2 at 3.18 Å)", "As": "2 Au at 2.87 Å and 7 Ca (4 at 3.04, 1 at 3.05 and 2 at 3.18 Å)"}, "shortest_distances_of_other_pairs_Å": {"Ca–Ca": 3.75}, "lowest_mixture_of_other_formulas": [{"formula": "Ca8AuAs5", "space_group": "I-4", "share_of_atoms": 0.7, "formation_energy_eV_per_atom": -1.319, "structure_is_by_analogy": true}, {"formula": "CaAu2", "space_group": "Imma", "share_of_atoms": 0.3, "formation_energy_eV_per_atom": -0.723, "structure_is_from": "the Materials Project"}], "energy_above_that_mixture_meV_per_atom": 65}, "notes_on_the_results": {"notes": ["The states at the Fermi level are averaged over about 0.1 eV. Its bands overlap so little that this average may be what gives it most of them, so they and the Sommerfeld coefficient are only rough.", "Through its 4 As, Ca1 shares edges with 6 Ca, and corners with 12 Ca (Ca–As–Ca 79 to 158°). Through its 3 As, Ca2 shares edges with 2 Ca, and corners with 14 Ca (Ca–As–Ca 79 to 140°). That count leaves out Au.", "Another structure of this formula, one from the Materials Project in space group Fm-3m, lies 11 meV per atom below the crystal. That structure has a formation energy of −1.087 eV per atom and 23.2 Å³ per atom, and is listed with 4 atoms in its primitive cell. On its own mesh of k-points, that structure's gap is 1.0 eV in r²SCAN+rVV10 (a full calculation, which looks between those k-points, may find it up to 1 eV narrower, or closed).", "No moments survive from a start with parallel spins.", "It has no gap, as the valence and conduction bands overlap, by at least 0.04 eV.", "With spin–orbit coupling it has no gap, as the valence and conduction bands overlap by at least 0.20 eV. Without it there is none, as they overlap by at least 0.04 eV. The two overlaps come from different k-points, so a change in them needn't all be the coupling's.", "Its bands, in r²SCAN+rVV10, touch or overlap only slightly, and that functional can close a real gap."], "on_the_method": {"known_error": "On compounds with a large volume per atom in our tests, it missed measured formation enthalpies by 0.06 eV per atom and volumes by 1.7% on average. Its competing phases and elements may have used any of our builds. Put on one zero, their energies agreed within 0.13 meV per atom in nine of ten, but about one magnetic run in fifty ended in another state."}}, "run_times": {"relaxation_and_ground_state": ["The learned potential PET-MAD, first guess at the structure, which DFT may not use (4 atoms): 7 s on 4 vCPUs (AMD EPYC).", "r²SCAN+rVV10 single point, 3 runs (4 atoms): from 13 s (100 k-points, spin-polarised) to 21 s (320 k-points, spin-polarised, light settings) on 4 vCPUs (Intel Xeon), summing to 48 s.", "r²SCAN+rVV10 relaxation (4 atoms, 420 k-points, 5 steps): 18 s on 4 vCPUs (Intel Xeon).", "r²SCAN+rVV10 relaxation (4 atoms, 2,112 k-points, 5 steps): 26 s on 16 vCPUs (Intel Xeon).", "r²SCAN+rVV10 single point with band energies, 2 runs (4 atoms, 480 k-points): 8 s (bands at 358 k-points) and 29 s (bands at 1,286 k-points) on 16 vCPUs (Intel Xeon).", "r²SCAN+rVV10 single point with band energies, 2 runs (4 atoms, 480 k-points): 15 s (bands at 51 k-points) and 18 s (bands at 7 k-points) on 4 vCPUs (Intel Xeon).", "r²SCAN+rVV10 single point with density of states (4 atoms, 1,755 k-points): 21 s on 16 vCPUs (Intel Xeon).", "r²SCAN+rVV10+SOC single point with density of states (4 atoms, 1,755 k-points): 65 s on 16 vCPUs (Intel Xeon).", "r²SCAN+rVV10+SOC single point with band energies (4 atoms, 1,755 k-points, bands at 13 k-points): 47 s on 16 vCPUs (Intel Xeon).", "Together these used 59 vCPU-minutes."]}}